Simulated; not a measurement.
{"formula": "Cs3ZnH5", "space_group": "I4/mcm", "property": "Seebeck coefficient against doping and temperature", "of": {"carriers": "holes"}, "method": {"name": "Boltzmann equation at a constant relaxation time, on HSE06's bands with spin–orbit coupling, as our own script fitted them to its levels and r²SCAN's", "program": "The DFT code and BoltzTraP2 26.3.1", "known_error": "In our only tests with gaps over 1 eV in r²SCAN, on three oxides and TiCoSb, whose gaps reach 2.2 eV, it fell short of all 14 measured coefficients, typically by a third."}, "notes": ["BoltzTraP2 interpolated the bands from 111 k-points that symmetry leaves distinct, and misses further points near the edges by about 2 meV.", "Each mass is that of one parabolic band with as many holes and the same conductivity or Seebeck coefficient.", "The values without an axis are for grains of all orientations side by side.", "While one sign of carrier conducts, the coefficient depends on how the relaxation time changes with energy, and not on its length. The second set of values has scattering in proportion to the density of states, which in doped crystals missed measurements by more, nearly always falling short, and sometimes had the wrong sign.", "The highest power factor is sought among the dopings of 10¹⁷ to 10²¹ per cm³ that give the coefficient the carriers' own sign, and leave the Fermi level within 0.5 eV of the gap.", "Doping only moves the Fermi level in the static crystal's bands, which is crude at 10²¹ per cm³. Phonon drag and polarons are left out, and whether the crystal can be so doped or so heated isn't calculated.", "The remaining notes are on the crystal's structure and ground state.", "The gap in r²SCAN is typically 20 to 30% too narrow, by our tests."], "structure": {"cell": {"a": 8.246, "c": 12.206}, "sites": [["Cs", "4a", 0, 0, 0.25], ["Cs", "8h", 0.1781, 0.6781, 0], ["Zn", "4b", 0, 0.5, 0.25], ["H", "4c", 0, 0, 0], ["H", "16l", 0.1149, 0.6149, 0.3297]], "relaxed_in": "r²SCAN", "starting_structure": "a calculated one from the Materials Project"}, "values": {"net_doping_per_cm3": [1e+18, 1e+19, 1e+20, 1e+21], "seebeck_coefficient_microvolt_per_K": {"300 K": [458, 264, 100, 29], "600 K": [552, 355, 172, 57], "900 K": [609, 412, 222, 76]}, "seebeck_coefficient_with_scattering_by_density_of_states_microvolt_per_K": {"300 K": [405, 214, 63, -6], "600 K": [494, 298, 118, 3], "900 K": [545, 348, 159, 16]}, "seebeck_coefficient_by_axis_microvolt_per_K": {"a": {"300 K": [458, 263, 100, 25], "600 K": [550, 353, 169, 50], "900 K": [605, 408, 218, 69]}, "c": {"300 K": [459, 265, 101, 34], "600 K": [554, 358, 175, 65], "900 K": [614, 417, 228, 84]}}, "conductivity_over_relaxation_time_1e18_per_ohm_m_s": {"300 K": [0.036, 0.35, 3.3, 23], "600 K": [0.033, 0.33, 3.1, 22], "900 K": [0.03, 0.29, 2.8, 21]}, "conductivity_over_relaxation_time_by_axis_1e18_per_ohm_m_s": {"a": {"300 K": [0.032, 0.32, 3.0, 19], "600 K": [0.029, 0.29, 2.7, 18], "900 K": [0.026, 0.26, 2.5, 17]}, "c": {"300 K": [0.043, 0.43, 4.0, 30], "600 K": [0.04, 0.4, 3.8, 30], "900 K": [0.037, 0.37, 3.5, 28]}}, "fermi_level_below_the_valence_band_top_eV": {"300 K": [-0.07, -0.01, 0.09, 0.37], "600 K": [-0.2, -0.08, 0.07, 0.36], "900 K": [-0.36, -0.18, 0.02, 0.34]}, "conductivity_mass_in_electron_masses": {"300 K": [0.79, 0.8, 0.85, 1.2], "600 K": [0.86, 0.87, 0.91, 1.3], "900 K": [0.95, 0.96, 1.0, 1.4]}, "seebeck_mass_in_electron_masses": {"300 K": [0.76, 0.76, 0.78, 0.95], "600 K": [0.79, 0.79, 0.8, 0.96], "900 K": [0.82, 0.82, 0.83, 0.87]}, "highest_power_factor_over_relaxation_time_1e10_W_per_m_K2_s": {"300 K": 3.5, "600 K": 9.4, "900 K": 16}, "doping_at_that_power_factor_per_cm3": {"300 K": 5e+19, "600 K": 2e+20, "900 K": 3e+20}, "seebeck_coefficient_at_that_power_factor_microvolt_per_K": {"300 K": 137, "600 K": 136, "900 K": 145}, "gap_of_these_bands_eV": 3.7}, "ground_state": {"method": "r²SCAN", "program": "dft", "energy_above_hull_meV_per_atom": 0, "magnetic_order": "none"}, "notes_on_the_results": {"notes": ["The bands are r²SCAN's, corrected by a fit to HSE06's own levels at 52 k-points. Near the edges the fit misses a point that is left out of it by about 6 meV, on average.", "The bands have a gap of 3.70 eV, against a gap of 3.12 eV in r²SCAN with spin–orbit coupling.", "Within 0.3 eV of their top, the valence bands have maxima at Γ (one valley)."]}, "run_times": {"this_property": ["r²SCAN+SOC single point with band energies, 5 runs (18 atoms, 3×3×3 k-mesh): from 8 s (bands at 18 k-points) to 32 s (bands at 63 k-points) on 16 vCPUs (AMD EPYC), summing to 71 s.", "Gaussian-process model of a hybrid's correction to the bands, 3 runs: 2 s each on 4 vCPUs (AMD EPYC), summing to 6 s.", "HSE06+SOC single point with band energies, 2 runs (18 atoms, 2×2×2 k-mesh, light settings): 66 s (bands at 20 k-points) and 2.2 min (bands at 28 k-points) on 16 vCPUs (AMD EPYC).", "BoltzTraP2, band interpolation and Boltzmann transport (18 atoms, 9 bands, 111 irreducible k-points): 7 s on 4 vCPUs (AMD EPYC).", "BoltzTraP2, band interpolation and search for valleys (18 atoms, 9 bands, 111 irreducible k-points): 3 s on 4 vCPUs (AMD EPYC).", "Together these used 73 vCPU-minutes."]}}